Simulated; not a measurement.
{"formula": "Ca3Pd4Sb2", "space_group": "C2/m", "property": "plasma frequency and Fermi velocity", "method": {"name": "r²SCAN", "program": "The DFT code and BoltzTraP2 26.3.1", "known_error": "In our tests on 28 metals, its plasma frequencies missed the measured ones by 13% in the median and were mostly too high, most of all in the magnets Fe and FeSn, at 1.7 and 2.6 times the measured."}, "notes": ["BoltzTraP2 interpolated the bands from 770 irreducible k-points. The sums over the Fermi surface are at 300 K, without spin–orbit coupling. The plasma frequency is Drude's, unscreened. All electrons are taken to have one mean free path λ, which isn't calculated. Correlations that make electrons heavier are left out."], "structure": {"cell": {"a": 10.248, "b": 4.549, "c": 8.791, "beta": 96.24}, "sites": [["Ca", "2a", 0, 0, 0], ["Ca", "4i", 0.3716, 0, 0.6104], ["Pd", "4i", 0.083, 0, 0.6307], ["Pd", "4i", 0.2649, 0, 0.9113], ["Sb", "4i", 0.3295, 0, 0.2196]], "relaxed_in": "r²SCAN", "starting_structure": "a calculated one from the Alexandria database"}, "values": {"plasma_frequency_eV": 3.02, "rms_fermi_velocity_1e5_m_per_s": 6.12, "resistivity_times_mean_free_path_1e-16_ohm_m2": 35.6, "lowest_plasma_frequency_eV": 0.64, "highest_plasma_frequency_eV": 4.6, "resistivity_times_mean_free_path_along_best_axis_1e-16_ohm_m2": 16.5, "resistivity_times_mean_free_path_along_worst_axis_1e-16_ohm_m2": 481}, "ground_state": {"method": "r²SCAN", "program": "dft", "energy_above_hull_meV_per_atom": 59, "magnetic_order": "none"}, "notes_on_the_results": {"notes": ["The plasma frequency is 4.60 eV along b, 2.40 at 23° from [101] and 0.64 at 14° from [10−1], with a root mean square of 3.02. On their own k-mesh, these sums have 0.21 states per eV and atom at the Fermi level.", "The resistivity times λ is 16.5 × 10⁻¹⁶ Ω m² along b, 46.2 at 23° from [101] and 481 at 14° from [10−1], with a harmonic mean of 35.6."]}, "run_times": {"this_property": ["r²SCAN single point with band energies, 5 runs (9 atoms, 240 k-points): from 13 s (bands at 113 k-points) to 26 s (bands at 320 k-points) on 16 vCPUs (AMD EPYC), summing to 1.8 min.", "BoltzTraP2, band interpolation and Boltzmann transport, 3 runs (9 atoms, 4 bands): from 3 s (113 irreducible k-points) to 4 s (770 irreducible k-points) on 4 vCPUs (AMD EPYC), summing to 11 s.", "Together these used 29 vCPU-minutes."]}}